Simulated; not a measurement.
{"formula": "BAs", "crystal": "BAs", "space_group": "F-43m", "property": "how much a point defect lowers the lattice thermal conductivity", "of": {"defect": "Co on B's site", "site": "4a (0, 0, 0)", "charge": 0, "unpaired_electrons": 2, "masses_amu": {"Co": 58.9, "B": 10.8}, "1e20_per_cm3_as_percent_of_the_atoms": 0.14}, "method": {"programs": "VASP 6.6.1, with our own scripts for the relaxations and force constants", "steps": ["The defect's spin and starting structure were taken from a separate search of ours in VASP, among several structures. By that search's energies in r²SCAN, set against HSE06's band edges, this is its stable charge for Fermi levels from 0.29 to 0.84 eV above the valence-band top, in a gap of 1.83 eV.", "The aim was to relax it in r²SCAN in supercells of 64 and 216 sites, and in HSE06 and PBEsol in 64, and to take its force constants from moving the nearby atoms by ±0.02 Å, for its scattering of phonons. The runs have a cutoff of 420 eV and one k-point, away from Γ, but for r²SCAN's relaxation in the small supercell, which has 4 symmetric ones."], "sites_in_the_supercells": {"small": 64, "large": 216}}, "no_result": "Relaxed in r²SCAN, in the small supercell with 4 symmetric k-points, its highest filled level lies only 0.06 eV below the lowest empty one of that spin. Its vibrations would then mix those levels, which force constants don't describe.", "structure": {"host": {"cell_in_Å": {"r²SCAN": {"a": 4.787}, "HSE06": {"a": 4.768}, "PBEsol": {"a": 4.778}}, "sites_in_r²SCAN": [["B", "4a", 0.0, 0.0, 0.0], ["As", "4c", 0.25, 0.25, 0.25]], "starting_structure": "a measured one from the Crystallography Open Database"}}, "run_times": ["r²SCAN relaxation in VASP (64 atoms): 380 s on 32 vCPUs (Intel Xeon)."]}